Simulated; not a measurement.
{"material": "amorphous Cu₆₉Hf₃₁", "nominal_atomic_percent": {"Cu": 69.0, "Hf": 31.0}, "how_its_cells_were_made": "The learned potential PET-MAD-S 1.6 cooled 6 melts of about 100 atoms (starting temperature 1700 to 2000 K) at 14 to 16 K/ps, with its pressure corrected to DFT's, to 45% of their starting temperature, and then to 300 K in a few ps. VASP, in r²SCAN at one k-point, without spin, then relaxed each glass's atoms and volume at 0 K. So fast a quench leaves more disorder than a real glass has, and the composition may really crystallise or unmix.", "cell": "Number 1 of 6. One cell's values scatter about the glass's.", "atoms_in_the_cell": {"Cu": 68, "Hf": 31}, "structure": {"method": "A learned potential's quench, relaxed in r²SCAN by VASP.", "cubic_cell_side_angstrom": 11.353, "positions_angstrom": {"Cu": [[10.71, 5.36, 5.74], [7.92, 2.12, 0.37], [2.85, 6.9, 8.86], [8.14, 1.07, 4.15], [1.43, 9.95, 3.04], [8.65, 10.6, 8.73], [3.02, 1.62, 10.14], [0.64, 4.78, 0.44], [0.83, 1.44, 6.21], [7.53, 7.02, 3.47], [7.78, 3.22, 5.44], [1.35, 7.55, 2.35], [4.24, 1.45, 2.18], [7.26, 5.38, 9.06], [5.79, 3.42, 6.82], [10.79, 9.72, 1.8], [2.72, 3.07, 0.91], [5.07, 4.37, 9.43], [2.38, 6.71, 0.01], [8.79, 3.54, 7.69], [8.54, 5.61, 1.52], [3.52, 8.78, 10.34], [3.15, 7.63, 6.44], [5.09, 2.09, 8.74], [4.91, 8.35, 8.14], [9.59, 5.92, 8.06], [0.68, 2.98, 2.35], [10.04, 1.1, 7.18], [3.78, 4.51, 5.03], [9.98, 8.26, 9.37], [5.94, 9.48, 10.92], [1.68, 9.3, 0.62], [7.26, 2.96, 9.51], [2.58, 0.25, 7.53], [1.08, 8.43, 9.79], [2.82, 2.72, 3.54], [9.0, 7.17, 5.98], [0.98, 1.56, 8.87], [3.02, 0.83, 5.08], [2.51, 9.27, 8.02], [8.2, 7.09, 10.93], [4.29, 4.92, 0.4], [6.15, 4.94, 4.56], [6.77, 8.24, 1.45], [6.93, 0.43, 10.16], [2.0, 5.33, 7.17], [6.58, 10.87, 5.1], [4.93, 0.85, 6.72], [1.01, 1.01, 3.77], [9.17, 7.83, 1.88], [9.95, 3.41, 1.24], [6.53, 10.1, 7.39], [3.77, 10.72, 3.12], [5.81, 6.0, 2.03], [4.98, 3.72, 2.48], [4.57, 6.75, 4.14], [0.46, 5.98, 9.42], [11.13, 11.04, 11.07], [0.49, 2.44, 11.09], [7.48, 5.42, 6.66], [2.07, 10.79, 10.06], [4.08, 10.98, 0.42], [1.26, 3.78, 5.07], [5.61, 9.14, 3.53], [3.03, 8.52, 4.04], [10.41, 11.15, 4.33], [6.82, 4.61, 0.1], [8.7, 5.18, 4.39]], "Hf": [[9.86, 0.9, 1.88], [1.79, 0.6, 1.25], [4.03, 8.29, 1.59], [6.49, 7.92, 5.69], [11.35, 10.47, 8.43], [2.47, 4.27, 9.81], [10.57, 8.15, 4.11], [7.43, 1.23, 7.31], [4.83, 5.79, 7.27], [2.7, 5.22, 2.41], [1.15, 10.04, 5.62], [5.38, 6.84, 10.49], [4.21, 9.94, 5.85], [7.68, 3.34, 2.63], [10.81, 5.34, 2.88], [11.03, 7.27, 0.3], [9.49, 4.66, 10.41], [0.01, 3.67, 7.78], [5.26, 2.39, 0.0], [8.23, 9.85, 3.3], [3.09, 2.83, 7.02], [8.63, 9.89, 0.02], [10.23, 2.63, 4.67], [9.16, 9.83, 6.25], [0.19, 7.6, 7.21], [1.65, 6.44, 4.8], [6.48, 0.11, 1.76], [4.63, 10.89, 9.12], [7.56, 7.93, 8.47], [9.64, 1.54, 9.84], [5.49, 2.07, 4.52]]}}, "density": {"method": "The volume that VASP's r²SCAN gave after the learned potential's quench.", "known_error": "Against 31 measured amorphous metals it was 3% high on average, and its root-mean-square error in a change was 9%.", "g_per_cm3": 11.2}, "resistivity": {"method": "Calculated by the Kubo–Greenwood formula, in r²SCAN without spin, by our plane-wave PAW DFT code, at 500 eV on a shifted 3×3×3 mesh. The formula's delta function is broadened to a half-width of 0.1 eV at 1/e of its height. The conductivity is averaged over the axes. The structure is VASP's relaxed one, with no thermal motion, so the temperature enters only by the Fermi function. Spin–orbit coupling, localisation beyond the cell, and a real sample's impurities, voids and surfaces are left out.", "known_error": "It narrowly missed our bar on 93 measured amorphous metals with under 40% of Mn, Fe and Co. It was about 10% low on average, and the root-mean-square error of the logarithm was 26% (32% among films), against 53% for one constant. By a split made afterwards, the 71 that are based on transition metals give 21% against 28%, with 83% of clearly different pairs in the right order, where our bar is 85%. All ten that measure over 300 µΩ cm came out at 0.4 to 0.7 of that. Only one of the 93 held nitrogen, and none was a boride or phosphide of an early transition metal.", "cautions": ["Some of these results are doubtful; see the notes after them."], "at_300_k_microohm_cm": 183.0, "at_other_broadenings_microohm_cm": {"0.05 eV": 246.0, "0.2 eV": 159.0, "0.4 eV": 151.0}, "notes_on_the_results": {"cautions": ["In this cell, the program found no broadening at which the conductivity is level at 300 K.", "Halving or doubling the broadening changes it by over a fifth, so it isn't converged.", "Among the checked alloys that were calculated at 100 to 200 µΩ cm, one constant did as well as this method (22%), so a small difference from another such alloy may not be real."]}}, "density_of_states": {"method": "Our sums over the same levels, in r²SCAN without spin, by our plane-wave PAW DFT code, each broadened by exp(−x²/s²) with s = 0.15 eV, and counting both spins.", "known_error": "It wasn't checked against measurements. A measured Sommerfeld coefficient is larger than the bare one, by the electrons' coupling to vibrations and spins.", "at_the_fermi_level_per_ev_and_atom": 0.56}, "run_times": ["r²SCAN ground state and Kubo–Greenwood sums in our DFT code (99 atoms): 407 s on 16 vCPUs (AMD EPYC)."]}